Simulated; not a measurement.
{"formula": "KUAu2Sb2", "space_group": "P-3m1", "property": "plasma frequency and Fermi velocity", "method": {"name": "r²SCAN+rVV10", "program": "The DFT code and BoltzTraP2 26.3.1", "known_error": "In our tests on 28 metals, its plasma frequencies missed the measured ones by 13% in the median and were mostly too high, most of all in the magnets Fe and FeSn, at 1.7 and 2.6 times the measured."}, "notes": ["BoltzTraP2 interpolated the bands from 1216 irreducible k-points. The sums over the Fermi surface are at 300 K, without spin–orbit coupling. The plasma frequency is Drude's, unscreened. All electrons are taken to have one mean free path λ, which isn't calculated. Correlations that make electrons heavier are left out.", "In reality an actinide's 5f bands are much changed by spin–orbit coupling and by correlation, which are left out, so these figures are only a rough guide wherever those bands reach the Fermi level.", "These are the figures of the magnetic order that is given, and can change much with that order.", "The remaining notes are on the crystal's structure and ground state.", "A partly filled 5f shell has several states in r²SCAN, and a calculation can end in one that is up to 0.1 eV per atom above the lowest, with another gap and another ranking of the magnetic orders. In our tests, r²SCAN's volumes for metals with moments on uranium ran from 4% too small to 7% too large.", "DFT can miss strong correlation in the 5f bands of uranium, so the real states at the Fermi level may be quite different.", "r²SCAN+rVV10 can give a metal moments that are too large, or that the real one lacks, and can choose the wrong order."], "caution": "The crystal's structure or ground state is in some doubt; see the notes after the results.", "values": {"plasma_frequency_eV": 1.63, "rms_fermi_velocity_1e5_m_per_s": 3.76, "resistivity_times_mean_free_path_1e-16_ohm_m2": 73.5, "lowest_plasma_frequency_eV": 0.24, "highest_plasma_frequency_eV": 1.98, "resistivity_times_mean_free_path_along_best_axis_1e-16_ohm_m2": 49.6, "resistivity_times_mean_free_path_along_worst_axis_1e-16_ohm_m2": null}, "structure": {"cell": {"a": 4.629, "c": 9.076}, "sites": [["K", "1a", 0, 0, 0], ["U", "1b", 0, 0, 0.5], ["Au", "2d", "1/3", "2/3", 0.3188], ["Sb", "2d", "1/3", "2/3", 0.7346]], "relaxed_in": "r²SCAN+rVV10", "starting_structure": "a calculated one from the Alexandria database"}, "ground_state": {"method": "r²SCAN+rVV10", "program": "dft", "energy_above_hull_meV_per_atom": 0, "magnetic_order": "antiferromagnetic"}, "notes_on_the_results": {"notes": ["The plasma frequency is 1.98 eV in the ab plane and 0.24 along c, with a root mean square of 1.63. On their own k-mesh, these sums have 0.20 states per eV and atom at the Fermi level.", "The resistivity times λ is 49.6 × 10⁻¹⁶ Ω m² in the ab plane and 2200 along c, with a harmonic mean of 73.5. A product of over 999 isn't given as a value, since it is only rough, and the k-mesh's noise can make it far too low.", "The remaining notes are on the crystal's structure and ground state.", "The ground state's moments on uranium are the spins alone, without the orbital moments that spin–orbit coupling brings. The real moments on uranium, and their order, may be quite different, and in many such metals they vanish.", "In its magnetic order, a distortion strains the crystal by up to 0.2%, which is averaged out in the structure that is given.", "Spin–orbit coupling takes the ground state's density of states at the Fermi level from 0.19 to 0.25 per eV per atom."]}, "run_times": {"this_property": ["r²SCAN+rVV10 single point with band energies, 8 runs (12 atoms, 252 k-points, spin-polarised): from 62 s (bands at 70 k-points) to 2.5 min (bands at 608 k-points) on 16 vCPUs (Intel Xeon), summing to 13 min.", "BoltzTraP2, band interpolation and Boltzmann transport, 4 runs (12 atoms, 10 bands): from 3 s (70 irreducible k-points) to 9 s (1,216 irreducible k-points) on 4 vCPUs (Intel Xeon), summing to 18 s.", "Together these used 3.4 vCPU-hours."]}}